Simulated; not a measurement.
{"formula": "V3Mo3Al2", "space_group": "R32", "property": "relaxed structure and formation energy", "method": {"name": "r²SCAN", "program": "dft", "known_error": "On magnetic metals in our tests, it missed measured formation enthalpies by 0.08 eV per atom and volumes by 2% on average. Its competing phases and elements may have used one too. Put on one zero, their energies agreed within 0.13 meV per atom in nine of ten, but about one magnetic run in fifty ended in another state."}, "notes": ["A learned potential took the relaxation's first steps, and DFT finished it. No distortion of lower symmetry was looked for, except any that an order of spins or orbitals brings, so the crystal may be unstable against one.", "The hull is built from a list of measured and predicted phases of these elements, in the same method. Most of those were relaxed by a learned potential and then loosely by DFT, which in a few left the potential's cell as it was.", "In our tests the cohesive energies of 22 transition metals missed by 0.4 eV per atom on average, and a compound carries its elements' errors in proportion.", "The states at the Fermi level are averaged over about 0.1 eV.", "The formation energy is relative to bcc V, bcc Mo and fcc Al.", "Our list of phases has no other structure of this formula, so none was compared."], "caution": "Some of these results are doubtful; see the notes after them.", "values": {"formation_energy_eV_per_atom": -0.261, "energy_above_hull_meV_per_atom": 15, "cohesive_energy_eV_per_atom": 5.02, "band_gap_eV": 0.0, "states_at_fermi_level_per_eV_per_atom": 0.66, "unenhanced_sommerfeld_coefficient_mJ_per_K2_per_mol_of_atoms": 1.56, "density_g_per_cm3": 7.15, "volume_Å3_per_atom": 14.37, "magnetic_order": "ferromagnetic", "kind_of_order_is_decided_in_this_method": true, "net_moment_μB_per_formula_unit": 1.11, "dimensions_of_bonding": 3, "is_polar": false, "nearest_neighbours_Å": {"V–Mo": 2.43, "V–Al": 2.71}, "neighbours": {"V": "6 Mo (2 at 2.43, 2 at 2.95 and 2 at 2.99 Å), 4 Al at 2.71 Å and 4 V (2 at 2.95 and 2 at 3.05 Å)", "Mo": "6 V (2 at 2.43, 2 at 2.95 and 2 at 2.99 Å), 4 Al (2 at 2.71 and 2 at 2.74 Å) and 4 Mo (2 at 2.97 and 2 at 2.98 Å)", "Al": "6 V at 2.71 Å and 6 Mo (3 at 2.71 and 3 at 2.74 Å) [icosahedron]"}, "lowest_mixture_of_other_formulas": [{"formula": "VMo5Al2", "space_group": "P-4m2", "share_of_atoms": 0.6, "formation_energy_eV_per_atom": -0.274, "structure_is_from": "OQMD"}, {"formula": "V3Al", "space_group": "Fm-3m", "share_of_atoms": 0.4, "formation_energy_eV_per_atom": -0.278, "structure_is_from": "our own calculations"}], "energy_above_that_mixture_meV_per_atom": 15}, "structure": {"cell": {"a": 6.888, "c": 8.394}, "sites": [["V", "9d", 0.2556, 0, 0], ["Mo", "9e", 0.7501, 0, 0.5], ["Al", "6c", 0, 0, 0.2452]], "relaxed_in": "r²SCAN", "before_relaxation": {"source": "a calculated one from the Open Quantum Materials Database", "space_group": "R32", "cell": {"a": 6.92, "c": 8.41}, "sites": [["V", "9d", 0.2565, 0, 0], ["Mo", "9e", 0.7504, 0, 0.5], ["Al", "6c", 0, 0, 0.2444]]}}, "notes_on_the_results": {"notes": ["The relaxed crystal is itself among the listed phases, one from OQMD.", "DFT often gives a metal weak moments that the real one lacks, so this one's may not be real."]}, "run_times": {"relaxation_and_ground_state": ["The learned potential PET-OMat, first guess at the structure, which DFT may not use (8 atoms): 11 s on 4 vCPUs (AMD EPYC).", "r²SCAN single point, 6 runs (8 atoms): from 10 s (250 k-points, light settings) to 47 s (686 k-points, spin-polarised) on 4 vCPUs (AMD EPYC), summing to 2.1 min.", "r²SCAN single point (8 atoms, 864 k-points, spin-polarised): 26 s on 16 vCPUs (AMD EPYC).", "r²SCAN relaxation (8 atoms, 500 k-points, spin-polarised, 5 steps): 18 s on 16 vCPUs (AMD EPYC).", "r²SCAN single point, 2 runs (spin-polarised, light settings): 50 s (16 atoms, 5×5×5 k-mesh) and 1.9 min (8 atoms, 250 k-points) on 4 vCPUs (AMD EPYC).", "r²SCAN single point, 4 runs (16 atoms, spin-polarised): from 56 s (5×5×5 k-mesh, light settings) to 1.7 min (432 k-points) on 16 vCPUs (AMD EPYC), summing to 5.4 min.", "r²SCAN relaxation (16 atoms, 432 k-points, spin-polarised, 4 steps): 4.4 min on 16 vCPUs (AMD EPYC).", "r²SCAN single point with band energies (8 atoms, 864 k-points, bands at 213 k-points, spin-polarised): 29 s on 16 vCPUs (AMD EPYC).", "Together these used 3.3 vCPU-hours."]}}